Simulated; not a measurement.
{"formula": "NdMn2Si2", "space_group": "I4/mmm", "property": "surface energy and work function", "of": {"face": "(0 0 1)", "terminations": ["Nd, with Si at 1.23 Å beneath it as cut", "Si, with 2 Mn at 1.39 Å beneath it as cut"]}, "method": {"name": "r²SCAN on a slab", "program": "our DFT code", "known_error": "In our r²SCAN tests on four faces of Fe and Ni, work functions were 0.25 to 1.0 eV too low, and Fe's mean surface energy matched measurement; other magnets' are untested."}, "notes": ["The slab was started in the crystal's magnetic order, and no other was tried at the face.", "The surface stress is rough: in our test on one face of a metal, it went from 0.8 to 1.9 N/m with the mesh and the thickness.", "The moments are sizes, for each element's outermost atoms, however deep those lie. Each is within a sphere whose radius is about 0.4 of its atom's shortest bond, so a change in that bond at the face changes the value by that alone.", "The cut breaks 23.5 Nd–Mn (3.33 Å), 23.5 Nd–Si (3.16 Å) and 5.9 Si–Si (2.45 Å) bonds per nm², for the two new faces together.", "The slab's two sides differ, so its energy and stress are their means, and any pair of numbers is in the order of the terminations.", "The slab is bare and stoichiometric. A learned potential (PET-OMat) chose its cut and starting positions, from which r²SCAN relaxed it, with its middle held. A reconstruction may have been missed, and no other thickness was tried.", "The remaining notes are on the crystal's structure and ground state.", "Nd is calculated as trivalent, with its 4f electrons held in the core, so their moment and levels are left out. Its PAW file is pslibrary's, regenerated with an added f projector that was set by agreement with VASP.", "r²SCAN can give a metal moments that are too large, or that the real one lacks, and can choose the wrong order.", "r²SCAN's large moments on Mn made several metals' volumes over 5% too large in our tests."], "structure": {"cell": {"a": 4.123, "c": 10.457}, "sites": [["Nd", "2a", 0, 0, 0], ["Mn", "4d", 0, 0.5, 0.25], ["Si", "4e", 0, 0, 0.3826]], "relaxed_in": "r²SCAN", "starting_structure": "a measured one from the Crystallography Open Database", "slab": {"atoms": 10, "thickness_A": 10.5, "surface_cell": {"a": 4.12, "b": 4.12, "gamma": 90.0}}}, "values": {"mean_surface_energy_J_per_m2": 1.67, "work_function_eV": [2.54, 4.96], "mean_tensile_surface_stress_averaged_over_directions_N_per_m": 0.3, "outer_atoms_move_out_from_slab_middle_A": [{"Nd": -0.2}, {"Si": -0.28}], "moment_within_spheres_of_topmost_atoms_μB": [{"Mn": 3.42}, {"Mn": 3.18}], "their_moment_within_spheres_in_the_crystal_μB": [{"Mn": 3.42}, {"Mn": 3.42}]}, "ground_state": {"method": "r²SCAN", "program": "our DFT code", "energy_above_hull_meV_per_atom": 0, "magnetic_order_without_4f_moments": "antiferromagnetic"}, "notes_on_the_results": {"notes": ["Another cut of this face gives 1.6 J/m²."]}, "run_times": {"this_property": ["The learned potential PET-OMat, first guess at the structure, which DFT may not use (5 atoms): 13 s on 4 vCPUs (AMD EPYC).", "The learned potential PET-OMat, screening and relaxations of candidate slabs, 3 runs (at most 96 atoms): from 31 s (1 face) to 2.3 min (13 faces) on 16 vCPUs, summing to 3.5 min.", "Our DFT code, r²SCAN relaxation in a fixed cell, 5 runs (spin-polarised, cell with vacuum): from 38 s (20 atoms, 49 k-points, 5 steps) to 2.3 min (30 atoms, 36 k-points, 5 steps) on 16 vCPUs (AMD EPYC), summing to 5.7 min.", "Our DFT code, r²SCAN single point, 10 runs (spin-polarised): from 44 s (5 atoms, 2,548 k-points) to 4.8 min (30 atoms, 70 k-points, cell with vacuum) on 16 vCPUs (AMD EPYC), summing to 15 min.", "Together these used 6.4 vCPU-hours.", "These runs were for 5 cuts of its faces together."]}}